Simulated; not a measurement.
{"material": "amorphous SiO₂/largely crystalline HfO₂ with an oxide layer of 50% Eu and 50% Zr", "family": "dipole layers between amorphous silica and largely crystalline hafnia", "design": {"dopant": "Zr", "codopant": "Eu", "share": 50}, "added_cations_1e14_per_cm2": {"Eu": 3.63, "Zr": 3.63}, "method": "Learned potentials made this structure. NEP89 quenched the two films, and PET-MAD relaxed them, and then, with every mass set to 25 u, melted the middle of the stack at 5000 K, held it at 3200 K for 4.5 ps, cooled it to 1400 K in 9 ps and then to 100 K, and relaxed it. r²SCAN in VASP at 420 eV (PAW, Γ point, dipole correction) then relaxed it for up to 12 steps, towards 0.12 eV/Å. Atoms tagged 0 stayed where the potentials put them, and those tagged 2 moved as one body. A threshold shift is the vacuum step of a blank, which is the same stack with a layer of HfO₂, less this stack's. The learned potential is poor for open 4f shells, so it melted Y in place of Eu, and only the DFT relaxation tells the two apart. There Eu is trivalent, with its 4f electrons held in the core, so their levels are left out of the gap. Our DFT code has no PAW file of Eu, Gd or Yb with 4f in the core, so VASP calculated these cells. The undoped ones are our DFT code's.", "check_against_measurements": "This method missed its check: for six elements, differences between mean shifts were 0.32 V off, where 0.25 was allowed and predicting no change gives 0.44. That supports a large change's direction, and not its size. The other quantities are unchecked. No measured shift was compared for Eu. No measured shift was compared for Zr.", "limits": "There is no silicon channel, gate metal or fixed charge, and the layer was put at the interface by hand. The potentials have no explicit long-range electrostatics. PET-MAD's energies favour large dipoles more than r²SCAN's do, so it probably exaggerates differences between layers. The slab's free faces can set its gap. The melt's height is fixed by an assumed volume for each oxide, which the added thickness mostly repeats.", "note": "This is one small glass. Its step scatters from glass to glass by 0.6 to 1.2 V, depending on the layer, so only the mean of many is a prediction. A state's shares are of its weight inside VASP's PAW spheres, and another division would give other shares.", "zero_of_the_shifts": "The blank only adds HfO₂ to HfO₂, which should shift nothing, yet its vacuum step lies 0.26 ± 0.05 V from that of the stack with no layer, for an unknown cause. So the zero of these shifts is unsure by about that much, and those from the blank were mostly more negative than the measured ones.", "threshold_shift_of_all_cells_V": {"mean": -0.274, "standard_error": 0.07, "cells": 127, "mean_from_the_stack_with_no_layer": -0.013}, "r2SCAN": {"vacuum_step_hafnia_less_silica_eV": -1.425, "slab_gap_eV": 4.044, "highest_filled_state_shares": {"O": 0.94, "Si": 0.0, "Hf": 0.01, "Eu": 0.05, "Zr": 0.0}, "lowest_empty_state_shares": {"O": 0.14, "Si": 0.0, "Hf": 0.8, "Eu": 0.0, "Zr": 0.06}, "threshold_shift_V": 0.37, "largest_force_left_eV_per_angstrom": 0.145, "dopants": {"Eu": {"effective_coordination_number": 5.14, "oxygen_bond_angstrom": 2.291, "share_of_its_oxygens_on_Si": 0.39, "share_of_its_oxygens_on_Hf": 0.61}, "Zr": {"effective_coordination_number": 4.81, "oxygen_bond_angstrom": 2.043, "share_of_its_oxygens_on_Si": 0.21, "share_of_its_oxygens_on_Hf": 0.89}}, "Si_O_Si_bridges": 41, "oxygens_on_one_Si": 14, "O_O_bonds": 0}, "structure_from_the_learned_potentials": {"cell_angstrom": [10.5, 10.5, 29.0], "elements": "O Si O O O Si Si Si Si O O Si O O Si O O Si O O O Si O O O O O Si Si Si O O O O O Si O Si O Si O O O Si Si O O O Si Si O O Si O Si O O O O O O Si O O Si O O O O O O Si Hf O O Hf O Hf O Hf O O Hf O Hf O O O O O Hf Hf Hf O O Hf O O O Hf O Hf O Hf O O O O Hf Hf Hf Hf O Hf O O O Hf O O O O O Hf O Hf O O O O Hf O O O O Hf O O O O O Hf O O O O O O O Eu Zr O O Eu O O Zr O O Zr O Eu Eu O O Zr", "tags": "0001011010000111101011011110001101000101110000011001111010000110010101112222112111222211111122212211222211112211122221122121221111122111212222111111111111111111111111", "positions_angstrom": [[9.705, 2.914, 5.193], [5.353, 4.503, 6.604], [2.316, 9.972, 5.718], [5.94, 3.742, 10.488], [0.91, 6.389, 7.534], [8.61, 9.781, 10.529], [5.967, 0.212, 11.689], [0.956, 6.766, 5.934], [0.033, 7.326, 10.861], [6.154, 0.969, 7.8], [7.594, 1.298, 5.631], [10.492, 2.656, 8.344], [0.578, 3.699, 7.248], [7.638, 8.738, 9.775], [4.711, 2.703, 10.701], [1.314, 7.252, 9.876], [1.508, 10.012, 10.392], [9.18, 1.547, 5.97], [5.374, 10.28, 10.175], [6.654, 5.392, 6.225], [0.88, 4.304, 11.583], [1.849, 10.065, 11.985], [1.204, 1.643, 8.721], [7.622, 0.126, 11.499], [2.995, 3.604, 20.167], [4.385, 0.532, 18.872], [8.699, 4.555, 11.726], [7.882, 5.614, 7.23], [3.874, 9.891, 6.254], [2.011, 6.292, 8.719], [9.635, 8.752, 11.342], [6.564, 6.258, 9.958], [5.508, 2.968, 6.087], [3.121, 5.788, 11.892], [10.183, 0.298, 5.62], [0.75, 9.684, 6.183], [4.953, 0.424, 5.552], [7.846, 7.171, 9.495], [9.308, 1.839, 7.568], [2.364, 4.623, 11.075], [9.609, 0.146, 9.617], [3.423, 3.402, 11.346], [0.666, 5.363, 5.111], [6.073, 1.426, 6.234], [3.725, 6.947, 6.417], [9.153, 5.271, 6.386], [5.13, 4.514, 8.225], [2.312, 4.898, 9.462], [9.928, 3.573, 11.277], [10.303, 4.247, 5.927], [4.221, 5.457, 5.959], [9.912, 3.38, 9.65], [0.691, 0.129, 9.142], [5.298, 1.72, 11.86], [6.321, 4.764, 9.324], [3.804, 10.355, 7.819], [0.608, 9.771, 13.092], [2.442, 7.147, 5.481], [4.506, 8.368, 6.18], [0.769, 9.697, 7.817], [0.193, 8.203, 5.718], [5.932, 10.381, 18.811], [5.662, 10.186, 13.193], [7.91, 7.113, 7.881], [4.909, 0.551, 8.768], [1.502, 2.296, 14.7], [7.689, 4.542, 8.451], [4.291, 1.936, 9.356], [3.37, 6.848, 8.013], [2.329, 1.023, 12.386], [9.276, 6.64, 10.082], [7.988, 5.246, 13.044], [1.034, 6.564, 23.45], [1.026, 2.561, 21.882], [1.034, 5.087, 22.066], [4.532, 1.31, 23.462], [9.801, 6.537, 19.96], [9.759, 4.873, 18.526], [2.783, 5.413, 23.882], [1.082, 7.529, 19.74], [8.804, 8.648, 17.911], [6.131, 4.586, 16.43], [6.281, 3.973, 22.356], [6.284, 0.161, 23.889], [1.03, 1.306, 23.462], [8.03, 10.34, 22.068], [7.903, 3.468, 18.184], [10.011, 9.053, 20.267], [10.259, 3.536, 17.056], [2.904, 8.922, 12.432], [2.898, 4.92, 18.667], [4.584, 3.296, 16.207], [8.032, 6.562, 23.453], [4.528, 7.81, 21.875], [1.032, 10.342, 22.061], [6.374, 4.967, 18.463], [2.78, 2.603, 23.837], [8.027, 2.563, 21.877], [2.837, 6.57, 20.056], [9.715, 8.131, 13.499], [6.284, 7.852, 23.83], [8.031, 1.311, 23.461], [4.533, 10.338, 22.074], [2.782, 3.971, 22.361], [1.086, 5.83, 18.368], [2.466, 9.242, 20.284], [4.781, 3.433, 18.25], [6.412, 6.631, 19.776], [6.282, 9.224, 22.358], [9.781, 9.227, 22.347], [4.579, 7.571, 19.63], [2.439, 8.129, 14.182], [6.348, 5.184, 12.989], [4.532, 6.557, 23.457], [2.776, 7.855, 23.828], [9.774, 2.607, 23.838], [8.028, 7.812, 21.868], [1.336, 2.33, 16.643], [1.842, 1.158, 18.433], [9.783, 5.418, 23.88], [4.531, 5.086, 22.067], [9.661, 1.063, 19.499], [9.782, 7.858, 23.818], [4.67, 2.342, 19.845], [4.528, 2.559, 21.877], [2.78, 9.224, 22.353], [3.74, 6.726, 14.505], [6.456, 10.233, 17.325], [1.144, 9.035, 18.148], [6.526, 1.184, 19.664], [8.212, 7.656, 19.527], [9.783, 0.163, 23.878], [6.282, 5.411, 23.881], [6.252, 3.736, 20.246], [3.406, 1.465, 16.35], [0.848, 0.092, 19.777], [2.777, 0.161, 23.881], [3.983, 3.63, 14.282], [8.031, 5.09, 22.065], [1.034, 7.812, 21.864], [6.279, 2.604, 23.832], [9.78, 3.975, 22.361], [6.193, 9.148, 19.908], [9.649, 3.832, 20.201], [4.124, 8.636, 18.038], [3.026, 9.564, 15.369], [0.553, 7.857, 15.087], [8.583, 4.539, 14.347], [2.623, 3.937, 16.936], [7.952, 3.292, 15.869], [10.123, 9.139, 16.536], [0.536, 7.021, 12.361], [8.154, 6.018, 18.108], [6.885, 0.055, 15.167], [9.86, 2.179, 12.025], [8.782, 9.239, 14.922], [4.422, 5.31, 13.329], [0.378, 0.428, 16.278], [8.32, 6.85, 13.1], [8.242, 2.326, 19.805], [8.485, 1.442, 14.952], [3.593, 1.361, 14.019], [10.344, 1.266, 13.84], [5.867, 1.991, 15.446], [4.546, 5.971, 18.295], [3.008, 10.138, 17.39]]}, "structure_after_r2SCAN": {"cell_angstrom": [10.5, 10.5, 29.0], "elements": "O Si O O O Si Si Si Si O O Si O O Si O O Si O O O Si O O O O O Si Si Si O O O O O Si O Si O Si O O O Si Si O O O Si Si O O Si O Si O O O O O O Si O O Si O O O O O O Si Hf O O Hf O Hf O Hf O O Hf O Hf O O O O O Hf Hf Hf O O Hf O O O Hf O Hf O Hf O O O O Hf Hf Hf Hf O Hf O O O Hf O O O O O Hf O Hf O O O O Hf O O O O Hf O O O O O Hf O O O O O O O Eu Zr O O Eu O O Zr O O Zr O Eu Eu O O Zr", "tags": "0001011010000111101011011110001101000101110000011001111010000110010101112222112111222211111122212211222211112211122221122121221111122111212222111111111111111111111111", "positions_angstrom": [[9.705, 2.914, 5.193], [5.353, 4.503, 6.604], [2.316, 9.972, 5.718], [5.928, 3.784, 10.5], [0.91, 6.389, 7.534], [8.689, 9.782, 10.549], [6.036, 0.211, 11.646], [0.956, 6.766, 5.934], [0.055, 7.32, 10.821], [6.154, 0.969, 7.8], [7.594, 1.298, 5.631], [10.492, 2.656, 8.344], [0.578, 3.699, 7.248], [7.702, 8.754, 9.793], [4.728, 2.713, 10.685], [1.336, 7.292, 9.84], [1.652, 9.99, 10.323], [9.18, 1.547, 5.97], [5.406, 10.278, 10.156], [6.654, 5.392, 6.225], [0.931, 4.266, 11.603], [2.083, 9.962, 11.888], [1.204, 1.643, 8.721], [7.684, 0.152, 11.476], [3.356, 3.718, 20.044], [4.715, 0.648, 18.801], [8.77, 4.586, 11.692], [7.882, 5.614, 7.23], [3.874, 9.891, 6.254], [2.011, 6.292, 8.719], [9.75, 8.772, 11.342], [6.573, 6.281, 9.953], [5.508, 2.968, 6.087], [3.193, 5.78, 11.865], [10.183, 0.298, 5.62], [0.75, 9.684, 6.183], [4.953, 0.424, 5.552], [7.863, 7.187, 9.492], [9.308, 1.839, 7.568], [2.398, 4.615, 11.084], [9.69, 0.153, 9.651], [3.429, 3.364, 11.345], [0.666, 5.363, 5.111], [6.073, 1.426, 6.234], [3.725, 6.947, 6.417], [9.153, 5.271, 6.386], [5.13, 4.514, 8.225], [2.31, 4.902, 9.473], [9.975, 3.567, 11.272], [10.303, 4.247, 5.927], [4.221, 5.457, 5.959], [9.937, 3.399, 9.644], [0.752, 0.122, 9.139], [5.362, 1.725, 11.817], [6.322, 4.786, 9.322], [3.804, 10.355, 7.819], [0.917, 9.548, 13.046], [2.442, 7.147, 5.481], [4.506, 8.368, 6.18], [0.769, 9.697, 7.817], [0.193, 8.203, 5.718], [6.253, 10.488, 18.738], [5.734, 10.212, 13.155], [7.91, 7.113, 7.881], [4.909, 0.551, 8.768], [1.779, 2.37, 14.617], [7.689, 4.542, 8.451], [4.301, 1.938, 9.348], [3.37, 6.848, 8.013], [2.418, 0.944, 12.359], [9.3, 6.653, 10.044], [8.138, 5.396, 12.975], [1.393, 6.646, 23.306], [1.384, 2.644, 21.738], [1.392, 5.169, 21.922], [4.891, 1.392, 23.319], [10.157, 6.622, 19.833], [10.111, 4.976, 18.415], [3.142, 5.496, 23.738], [1.435, 7.601, 19.616], [9.114, 8.74, 17.813], [6.437, 4.686, 16.325], [6.64, 4.055, 22.212], [6.643, 0.244, 23.745], [1.389, 1.389, 23.318], [8.389, 10.423, 21.924], [8.245, 3.582, 18.076], [10.361, 9.128, 20.138], [10.615, 3.623, 16.972], [3.19, 8.865, 12.313], [3.25, 5.02, 18.54], [4.921, 3.376, 16.096], [8.391, 6.645, 23.309], [4.887, 7.893, 21.731], [1.391, 10.424, 21.917], [6.714, 5.071, 18.334], [3.139, 2.686, 23.693], [8.386, 2.645, 21.733], [3.189, 6.66, 19.921], [9.932, 8.044, 13.502], [6.643, 7.935, 23.686], [8.39, 1.394, 23.317], [4.892, 10.42, 21.93], [3.141, 4.054, 22.217], [1.436, 5.923, 18.248], [2.816, 9.326, 20.146], [5.116, 3.546, 18.128], [6.76, 6.728, 19.643], [6.64, 9.307, 22.214], [10.14, 9.31, 22.203], [4.93, 7.656, 19.509], [2.649, 8.21, 14.127], [6.513, 5.244, 12.972], [4.891, 6.64, 23.314], [3.134, 7.938, 23.684], [10.133, 2.69, 23.695], [8.386, 7.895, 21.724], [1.667, 2.415, 16.55], [2.167, 1.23, 18.324], [10.142, 5.5, 23.736], [4.89, 5.169, 21.923], [10.013, 1.145, 19.358], [10.141, 7.94, 23.674], [5.028, 2.466, 19.721], [4.887, 2.641, 21.733], [3.139, 9.306, 22.209], [3.94, 6.808, 14.461], [6.775, 10.36, 17.249], [1.486, 9.105, 18.036], [6.867, 1.291, 19.568], [8.564, 7.728, 19.414], [10.142, 0.246, 23.734], [6.641, 5.494, 23.737], [6.599, 3.842, 20.116], [3.738, 1.544, 16.257], [1.178, 0.156, 19.658], [3.136, 0.243, 23.737], [4.228, 3.728, 14.219], [8.39, 5.172, 21.921], [1.393, 7.894, 21.72], [6.638, 2.686, 23.688], [10.139, 4.057, 22.218], [6.528, 9.246, 19.817], [10.011, 3.915, 20.074], [4.512, 8.759, 17.941], [3.257, 9.639, 15.285], [0.815, 7.827, 15.066], [8.876, 4.857, 14.29], [2.953, 4.0, 16.842], [8.309, 3.414, 15.741], [10.457, 9.212, 16.463], [0.579, 6.903, 12.28], [8.507, 6.105, 17.994], [7.164, 0.096, 15.064], [9.907, 2.165, 12.003], [9.129, 9.325, 14.824], [4.581, 5.406, 13.261], [0.692, 0.51, 16.2], [8.38, 7.013, 12.924], [8.598, 2.416, 19.673], [8.795, 1.504, 14.858], [3.874, 1.409, 13.903], [10.671, 1.177, 13.746], [6.178, 2.1, 15.295], [4.889, 6.076, 18.177], [3.352, 10.237, 17.306]]}, "run_times": ["melt and quench of 2 cells with the learned potential PET-MAD, 64 runs (166 atoms): 3,130 to 5,239 s each on 4 vCPUs (AMD EPYC, Intel Xeon).", "r²SCAN relaxation in VASP, 128 runs (166 atoms): 823 to 12,157 s each on 16 vCPUs (AMD EPYC, Intel Xeon).", "HSE06 single point in VASP, 4 runs (166 atoms): 1,653 to 2,322 s each on 16 vCPUs (AMD EPYC, Intel Xeon)."]}